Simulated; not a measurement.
{"fragment": "OH", "formula": "HO", "face": "Rh(100)", "about": "Part of a network of reactions for the thermal atomic layer deposition of Rh on itself. The slab was cut from the crystal at rev-vdW-DF2's lattice (a = 3.811 Å), and is 7.6 Å thick, with its lowest 60% of atoms held. In rev-vdW-DF2 its surface energy is 14% above that of the lowest face that was tried, (111). In rev-vdW-DF2's tests of this slab with Cl, CO and an adatom, a finer k-mesh than the energies' moved an energy of adsorption by up to 0.01 eV (0.6%), a wider cell (where the site was the same) by 0.007 eV (0.4%), and more held layers by 0.02 eV (1.1%), where the percentages are of those energies' mean size.", "method": "Plane-wave PAW DFT. rev-vdW-DF2 made the structures and vibrations, from starts that learned potentials proposed, and r²SCAN+rVV10, optB88-vdW and RPBE are single points on those structures. optB88-vdW is close kin to rev-vdW-DF2, so their agreement shows little, and RPBE has no dispersion, so it binds large fragments too weakly. A star marks what is adsorbed. Each fragment is alone in its cell on a clean face, where a film that grows is crowded and rough. Energies are electronic, with no zero-point energy unless they say so. The slab is Rh80, with its lowest 48 atoms held, in a cell of 1.16 nm² by 22.5 Å, with a dipole correction. Its k-mesh is 2×2 shifted for structures and 3×3 for energies, which are extrapolated from a Gaussian smearing of 0.2 eV. Each energy had a search for lower electronic states. rev-vdW-DF2's also tested for a magnet, and the other methods have spin only where it found one. Free molecules and solids were relaxed in rev-vdW-DF2 too, in cells and meshes of their own, and each method has one cutoff for them and the slab. Atoms count as bonded within 1.22 times the sum of their covalent radii plus 0.1 Å, and hollows of different stacking aren't told apart. Wavenumbers are with the slab held still, so by the reduced mass the stretch of a bond to one of its atoms is too low, by up to about half where that atom is much the lighter.", "search": "The learned potential PET-MAD relaxed 32 starts, which were made by docking it at random sites. It then tried 16 changes to the lowest. Another learned potential relaxed 48 more starts. DFT relaxed 3 of the proposed structures.", "known_errors": ["Against 9 binding energies of H, O and small molecules on Ru, Rh and Ir, derived from measurements, the mean absolute error was 0.33 eV (29% of the mean size) in rev-vdW-DF2, 0.49 (43%) in r²SCAN+rVV10, 0.33 (29%) in optB88-vdW and 0.29 (25%) in RPBE. In rev-vdW-DF2, all of them were too strong. RPBE's error is mostly that of NH₃ and two alkanes, which it binds too weakly or not at all. In rev-vdW-DF2, 7 differences between them of over 0.2 eV (0.61 on average) were 25% off, and 100% had the right sign. So rev-vdW-DF2 missed our pass mark (0.2 eV and 25%, with differences under 50% off and 85% right in sign). Trends between faces are barely tested. No measured case had a halogen, a precursor or a large ligand, or was on Mo or a compound.", "A random 75 early fragments were searched again, about three times as hard and from another seed. In rev-vdW-DF2 that found a state over 0.1 eV lower (3% of a mean formation energy) in 6 of them, by at most 0.8 eV. The larger ones among them had had about 50 to 65 starts on PET-MAD, where later ones have 112."], "formation_energy_eV": {"reaction": "H2O(g) → OH* + 0.5 H2(g)", "rev-vdW-DF2": -0.31, "r²SCAN+rVV10": -0.45, "optB88-vdW": -0.36, "RPBE": 0.13, "range": "0.58 eV, 186% of their mean size (0.14 eV without RPBE)", "signs": "differ, but only by RPBE's"}, "in_rev-vdW-DF2": {"bonded": "O to 2 Rh", "bonds_to_the_slab_Å": {"O1–Rh(s)": [2.08, 2.08]}, "own_bonds_Å": {"O1–H2": 0.98}, "bader_charge_e": -0.42, "bader_charges_e": {"O1": -0.97, "H2": 0.55}, "work_function_eV": {"clean": 5.37, "with_it": 5.27}, "d_band_centre_of_the_bonded_atoms_when_clean_eV": -1.69, "largest_move_of_a_slab_atom_Å": 0.1, "wavenumbers_cm-1": "106 302 405 629 721 3579", "poses_and_their_eV_above_it_on_the_structures_mesh": [["O to 2 Rh", 0.0], ["O to 4 Rh", 0.07]], "structure_Å": "O1 0.00 0.00 1.61; H2 0.00 -0.86 2.08; Rh(s) -1.40 -0.06 0.08; Rh(s) 1.40 -0.06 0.08"}, "run_times": ["a search for a fragment's poses with the learned potential PET-MAD (82 atoms): 117 s on 16 vCPUs (AMD EPYC).", "relaxations with a learned potential, and not DFT (82 atoms): 3 s on one shared H100.", "rev-vdW-DF2 relaxation of a slab, 4 runs (80 to 82 atoms): 63 to 123 s each on 16 vCPUs (AMD EPYC, Intel Xeon).", "rev-vdW-DF2 single point on a slab, with a search for lower electronic states, 4 runs (80 to 82 atoms): 26 to 951 s each on 16 vCPUs (AMD EPYC, Intel Xeon).", "r²SCAN+rVV10 single point on a slab, with a search for lower electronic states, 2 runs (80 to 82 atoms): 309 to 780 s each on 16 vCPUs (Intel Xeon).", "optB88-vdW single point on a slab, with a search for lower electronic states, 2 runs (80 to 82 atoms): 39 to 98 s each on 16 vCPUs (AMD EPYC, Intel Xeon).", "RPBE single point on a slab, with a search for lower electronic states, 2 runs (80 to 82 atoms): 41 to 45 s each on 16 vCPUs (AMD EPYC, Intel Xeon).", "rev-vdW-DF2 force constants of an adsorbate by finite differences in the DFT code (82 atoms): 332 s on 16 vCPUs (AMD EPYC)."]}